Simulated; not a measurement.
{"formula": "C28H18N6", "space_group": "P-1", "property": "orbital make-up of the electronic states", "method": {"name": "r²SCAN+rVV10, with Löwdin's projections of the states", "program": "our DFT code", "known_error": "In our tests on 61 crystals, our DFT code and VASP agreed within 0.05 eV on a centre and 1 point on a share nine times in ten, but another choice of orbitals often changes a share by 10 to 60% of itself, and typically moves a centre by 0.1 eV, or by 0.3 for an early metal's d and 0.7 for a metal's p."}, "notes": ["Our DFT code projects the states on free atoms' orbitals, made orthogonal by Löwdin's method, and our own script averages over energy, so counts and shares are approximate.", "A shell's centre is the mean energy of the middle 80% of its filled states, over all its element's atoms, and its marks are the means around their 10% and 90% points. Its count includes its share of the bonds, so a formally empty shell has one too.", "Energies are from the valence-band top, and states are counted down to −12 eV. A shell may have gaps between its marks, so its centre is a mean and needn't be a level. Weight in a distant band can pull a mark far out, and the centre too.", "The shares of the highest filled and the lowest empty state are means over any states that are degenerate with them. Those within 0.3 eV can differ, since a flatter band nearby can outweigh that state.", "The rest of the states lies in shells that aren't named, such as most elements' outer s, or in no orbital, as between the atoms."], "caution": "Some of these results are doubtful; see the notes after them.", "values": {"filled_shells": {"C 2p": {"electrons_per_atom": 2.7, "centre_eV": -5.56, "lower_mark_eV": -10.0, "upper_mark_eV": -1.9}, "H 1s": {"electrons_per_atom": 0.6, "centre_eV": -6.24, "lower_mark_eV": -10.0, "upper_mark_eV": -3.8}, "N 2p": {"electrons_per_atom": 3.6, "centre_eV": -4.87, "lower_mark_eV": -9.1, "upper_mark_eV": -2.3}}, "shares_within_0.3_eV_of_the_valence_band_top_percent": {"C 2p": 70, "N 2p": 28, "H 1s": 1, "the rest": 1}, "shares_within_0.3_eV_of_the_conduction_band_bottom_percent": {"C 2p": 73, "N 2p": 25, "H 1s": 1, "the rest": 1}, "shares_of_the_highest_filled_state_percent": {"C 2p": 78, "N 2p": 20, "the rest": 1}, "shares_of_the_lowest_empty_state_percent": {"C 2p": 70, "N 2p": 28, "H 1s": 1, "the rest": 1}}, "structure": {"cell": {"a": 6.874, "b": 8.441, "c": 9.574, "alpha": 91.5, "beta": 108.87, "gamma": 110.14}, "sites": [["C", "2i", 0.002, 0.4615, 0.2226], ["C", "2i", 0.0189, 0.388, 0.3539], ["C", "2i", 0.0243, 0.9448, 0.1428], ["C", "2i", 0.0407, 0.8838, 0.2894], ["C", "2i", 0.1321, 0.159, 0.9849], ["C", "2i", 0.1228, 0.776, 0.6475], ["C", "2i", 0.1547, 0.6283, 0.9131], ["C", "2i", 0.1647, 0.1117, 0.1306], ["C", "2i", 0.2782, 0.869, 0.784], ["C", "2i", 0.295, 0.796, 0.919], ["C", "2i", 0.3299, 0.2315, 0.2536], ["C", "2i", 0.3969, 0.2054, 0.4043], ["C", "2i", 0.4452, 0.3992, 0.2333], ["C", "2i", 0.4611, 0.9276, 0.033], ["H", "2i", 0.2001, 0.871, 0.3434], ["H", "2i", 0.0921, 0.2393, 0.726], ["H", "2i", 0.1156, 0.5902, 0.2296], ["H", "2i", 0.1443, 0.461, 0.4589], ["H", "2i", 0.1114, 0.8306, 0.5457], ["H", "2i", 0.1728, 0.571, 1.014], ["H", "2i", 0.0271, 0.9743, 0.3658], ["H", "2i", 0.2404, 0.2832, 0.9745], ["H", "2i", 0.446, 0.1153, 0.7391], ["N", "2i", 0.4289, 0.0354, 0.8156], ["N", "2i", 0.4623, 0.1931, 0.5299], ["N", "2i", 0.4644, 0.4624, 0.7827]], "relaxed_in": "r²SCAN+rVV10", "starting_structure": "a measured one from the Crystallography Open Database"}, "ground_state": {"method": "r²SCAN+rVV10", "program": "our DFT code", "energy_above_hull_meV_per_atom": 265, "magnetic_order": "none"}, "notes_on_the_results": {"notes": ["What a shell has below the lowest energy that is counted, as in the 2s bands of N, O and F, is left out, so its count can be short. That limit may run through a band here, so the marks and centres of H 1s may depend on it.", "The remaining notes are on the crystal's structure and ground state.", "Its volume ends 7% smaller than in the measured structure from which it began. The calculation leaves out thermal and zero-point expansion.", "In r²SCAN+rVV10, a gap as narrow as this crystal's is often half the real one, or less."]}, "run_times": {"this_property": ["Our DFT code, r²SCAN+rVV10 single point with density of states (52 atoms, 80 k-points, 441-point k-mesh for the density of states): 2.1 min on 16 vCPUs (AMD EPYC)."]}}